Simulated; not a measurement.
{"material": "amorphous Sn₆₃Al₃₇ oxide", "family": "amorphous oxide semiconductors", "design": {"base": "Sn", "second": "Al", "second_percent": 37, "third": null, "third_percent": 0, "fourth": null, "fourth_percent": 0}, "nominal_atomic_percent": {"Al": 13.14, "O": 64.48, "Sn": 22.38}, "method": "One cell of this glass, which learned potentials quenched from the melt and DFT then relaxed. One cell's values scatter about the glass's. Springs kept the hot anions from pairing. So fast a quench leaves more disorder than a real glass has, and the composition may really crystallise or unmix. VASP then calculated the cells in r²SCAN+rVV10 at one k-point, without spin. A cell counts as relaxed if no force is over 0.15 eV/Å. A learned potential proposes how the ions follow a strain or a field, and directions in which it slides are pinned. That can leave one cell's modulus a fifth too high. The moduli are Voigt's averages, an upper bound. Neighbours are counted within 1.32 times the cation's usual distance to its three nearest anions, and their means are over the cations. The mean bond length averages each kind of bond's median. The formation energy is from the elements' crystals and molecules, whose runs had their own cutoff and k-meshes, with no correction. The electrons' responses are plain r²SCAN's. The spectrum is of independent electrons on a finer mesh, with the empty bands raised by HSE06's shift. Tauc's line is fitted where α is 30,000 to 200,000 per cm, and no gap is given where it ends well below the cells' lowest transitions. The index is at 633 nm, from ε∞ in a finite field, with that spectrum's dispersion.", "check_against_measurements": {"summary": "Against measurements on dense films and bulk glasses of oxides and oxynitrides, this method's mean error, and its root-mean-square error in a change, were: density 1% low and 5% (45 cases); Young's modulus 18% low and 21% (29 cases); index 1% high and 3% (34 cases); dielectric constant κ 3% low and 37% (76 cases); Tauc gap 13% low and 23% (31 cases, and 1 with no value). Over amorphous materials of all sorts, they were 1% high and 2% for 50 bond lengths, and 1% high and 13% for 53 coordination numbers. No formation energy or thermal conductivity was compared.", "properties": {"density": {"bar": "met", "least_change_taken_as_resolved": "12%"}, "Young's modulus": {"bar": "missed, with an error in a change of 21% (23% among films), against a bar of 11% and 64% for predicting no change", "least_change_taken_as_resolved": "26%"}, "refractive index": {"bar": "missed, with an error in a change of 4.1% among films, against a bar of 3.5% and 19% for predicting no change", "least_change_taken_as_resolved": "7%"}, "dielectric constant κ": {"bar": "missed, with an error in a change of 37% (45% among films), against a bar of 15% and 90% for predicting no change", "least_change_taken_as_resolved": "57%"}, "mean bond length": {"bar": "missed, with an error in a change of 2.7% among films, against a bar of 2% and 22% for predicting no change", "least_change_taken_as_resolved": "4%"}, "mean coordination number": {"bar": "missed, with an error in a change of 13% (15% among films), against a bar of 10% and 69% for predicting no change", "least_change_taken_as_resolved": "17%"}}}, "atoms_in_the_cell": {"Al": 14, "O": 67, "Sn": 23}, "density_g_per_cm3": 5.751, "youngs_modulus_gpa": 143.122, "mean_coordination": 5.432, "mean_bond_length_angstrom": 1.99, "formation_energy_ev_per_atom": -2.243, "bulk_modulus_gpa": 128.502, "shear_modulus_gpa": 54.445, "failures": [], "structure_from_the_learned_potential": {"cubic_cell_side_angstrom": 10.659, "positions_angstrom": {"Al": [[2.469, 0.21, 0.383], [8.084, 6.174, 9.749], [2.578, 8.37, 8.672], [10.235, 10.436, 10.094], [1.165, 6.0, 9.153], [5.254, 4.482, 2.231], [5.098, 9.933, 4.868], [10.393, 1.49, 6.462], [4.733, 9.104, 10.542], [8.023, 0.796, 8.159], [1.765, 6.104, 3.407], [2.332, 2.885, 2.518], [4.266, 2.307, 4.352], [1.052, 2.332, 9.215]], "O": [[1.424, 10.101, 1.705], [4.513, 3.95, 8.913], [9.506, 10.257, 8.466], [2.848, 1.975, 1.098], [5.977, 2.844, 5.031], [7.425, 0.798, 2.843], [5.892, 2.057, 0.668], [6.652, 5.149, 10.06], [4.055, 10.218, 1.097], [5.76, 5.462, 5.622], [4.886, 7.434, 0.485], [1.454, 4.461, 2.435], [2.608, 1.734, 3.838], [10.33, 2.265, 8.098], [4.333, 4.578, 0.714], [8.607, 1.349, 6.521], [9.554, 4.979, 2.661], [8.287, 6.699, 0.791], [2.854, 6.562, 9.289], [10.448, 8.411, 5.951], [2.068, 10.042, 7.936], [7.995, 8.004, 9.39], [8.858, 6.097, 8.049], [2.705, 7.754, 6.901], [3.587, 2.931, 5.85], [0.935, 0.839, 10.141], [6.396, 9.611, 0.559], [0.53, 6.24, 0.181], [9.956, 10.257, 3.479], [0.492, 2.858, 5.631], [7.963, 2.328, 9.094], [4.997, 0.812, 3.75], [9.113, 4.617, 10.012], [4.425, 9.016, 8.808], [8.958, 2.409, 4.014], [9.066, 4.504, 5.975], [1.124, 5.226, 4.88], [3.603, 0.937, 9.658], [8.908, 0.147, 0.587], [5.735, 6.113, 2.829], [0.728, 0.327, 5.654], [6.775, 10.331, 8.429], [0.662, 7.662, 8.537], [1.219, 3.71, 10.252], [3.506, 5.111, 6.974], [0.366, 7.339, 2.984], [0.637, 4.82, 7.894], [9.245, 2.798, 1.01], [2.394, 9.001, 10.372], [0.524, 1.934, 2.605], [2.134, 9.188, 4.137], [8.159, 8.285, 2.671], [4.064, 3.543, 3.071], [6.686, 10.387, 5.484], [7.001, 4.182, 1.99], [5.263, 9.09, 3.24], [7.136, 4.287, 7.492], [2.586, 6.924, 1.904], [5.339, 1.785, 7.599], [3.375, 6.619, 4.188], [5.239, 8.375, 5.865], [10.219, 8.784, 0.12], [5.566, 6.74, 8.037], [8.417, 6.573, 4.49], [3.699, 10.521, 5.909], [7.827, 7.998, 6.691], [2.232, 2.393, 7.906]], "Sn": [[8.219, 8.779, 0.675], [7.352, 1.44, 4.868], [10.619, 4.432, 0.947], [4.351, 7.528, 2.552], [1.822, 9.331, 6.067], [9.312, 1.242, 2.287], [1.937, 3.977, 6.511], [6.141, 8.692, 7.673], [9.517, 8.21, 7.859], [1.157, 8.088, 1.108], [7.781, 6.082, 2.603], [9.18, 3.961, 7.998], [4.71, 5.847, 9.738], [3.588, 0.852, 7.647], [5.705, 0.252, 1.978], [1.305, 0.256, 3.572], [10.155, 4.053, 4.365], [9.614, 8.318, 4.092], [7.483, 3.336, 0.129], [4.169, 2.712, 10.438], [5.268, 3.659, 6.898], [4.188, 6.699, 6.052], [7.588, 5.946, 6.309]]}}, "structure_relaxed_by_dft": {"cubic_cell_side_angstrom": 10.647, "positions_angstrom": {"Al": [[2.46, 0.212, 0.392], [8.082, 6.169, 9.738], [2.564, 8.352, 8.659], [10.219, 10.43, 10.073], [1.165, 5.986, 9.14], [5.241, 4.48, 2.228], [5.097, 9.918, 4.864], [10.377, 1.483, 6.46], [4.704, 9.103, 10.52], [8.013, 0.798, 8.151], [1.761, 6.1, 3.405], [2.324, 2.884, 2.524], [4.264, 2.307, 4.347], [1.062, 2.326, 9.199]], "O": [[1.409, 10.091, 1.702], [4.524, 3.943, 8.905], [9.501, 10.244, 8.441], [2.836, 1.973, 1.102], [5.976, 2.846, 5.026], [7.418, 0.795, 2.834], [5.874, 2.053, 0.671], [6.645, 5.149, 10.047], [4.036, 10.196, 1.117], [5.756, 5.454, 5.615], [4.87, 7.435, 0.477], [1.46, 4.462, 2.435], [2.61, 1.723, 3.838], [10.322, 2.255, 8.096], [4.32, 4.581, 0.713], [8.591, 1.357, 6.516], [9.543, 4.968, 2.658], [8.27, 6.693, 0.793], [2.851, 6.557, 9.286], [10.439, 8.39, 5.942], [2.05, 10.022, 7.929], [7.986, 7.995, 9.377], [8.855, 6.099, 8.04], [2.705, 7.744, 6.889], [3.586, 2.958, 5.829], [0.937, 0.835, 10.127], [6.376, 9.598, 0.556], [0.524, 6.232, 0.178], [9.943, 10.247, 3.472], [0.495, 2.849, 5.633], [7.958, 2.326, 9.084], [5.007, 0.814, 3.758], [9.106, 4.614, 9.997], [4.414, 9.03, 8.78], [8.947, 2.403, 4.012], [9.059, 4.5, 5.965], [1.125, 5.223, 4.879], [3.605, 0.924, 9.666], [8.896, 0.153, 0.58], [5.727, 6.116, 2.807], [0.715, 0.318, 5.647], [6.771, 10.32, 8.442], [0.671, 7.648, 8.527], [1.23, 3.704, 10.238], [3.493, 5.119, 6.994], [0.361, 7.337, 2.986], [0.633, 4.806, 7.889], [9.231, 2.794, 1.007], [2.405, 8.991, 10.362], [0.523, 1.954, 2.61], [2.147, 9.176, 4.123], [8.142, 8.292, 2.666], [4.057, 3.534, 3.062], [6.693, 10.36, 5.482], [6.985, 4.172, 1.989], [5.265, 9.083, 3.238], [7.131, 4.278, 7.485], [2.576, 6.918, 1.901], [5.333, 1.768, 7.576], [3.374, 6.601, 4.179], [5.236, 8.362, 5.852], [10.203, 8.779, 0.114], [5.562, 6.742, 8.026], [8.398, 6.561, 4.486], [3.702, 10.5, 5.907], [7.823, 7.992, 6.672], [2.244, 2.375, 7.894]], "Sn": [[8.202, 8.776, 0.669], [7.338, 1.434, 4.859], [10.612, 4.423, 0.944], [4.34, 7.528, 2.544], [1.82, 9.315, 6.054], [9.304, 1.242, 2.284], [1.938, 3.979, 6.505], [6.142, 8.694, 7.653], [9.513, 8.194, 7.847], [1.151, 8.079, 1.101], [7.772, 6.067, 2.602], [9.171, 3.951, 7.987], [4.709, 5.846, 9.725], [3.593, 0.818, 7.657], [5.695, 0.253, 1.975], [1.303, 0.257, 3.569], [10.15, 4.04, 4.359], [9.591, 8.312, 4.087], [7.469, 3.332, 0.126], [4.152, 2.714, 10.427], [5.262, 3.651, 6.892], [4.184, 6.684, 6.042], [7.577, 5.94, 6.308]]}}, "run_times": ["melt and quench on the learned potential PET-MAD-S 1.6 (with VASP's single points, to correct its pressure), 6 runs (96 to 104 atoms): 1,956 to 4,177 s each on 16 vCPUs (AMD EPYC, Intel Xeon).", "r²SCAN+rVV10 relaxation in VASP, 6 runs (96 to 104 atoms): 373 to 700 s each on 16 vCPUs (AMD EPYC, Intel Xeon).", "r²SCAN response to a field in VASP, 4 runs (96 to 104 atoms): 1,517 to 3,248 s each on 16 vCPUs (AMD EPYC).", "r²SCAN response to a field in VASP (again, by damped steps, as the Born charges had missed their sum rule) (104 atoms): 6,571 s on 16 vCPUs (AMD EPYC).", "r²SCAN+rVV10 force constants in VASP, 4 runs (96 to 104 atoms): 606 to 1,045 s each on 16 vCPUs (AMD EPYC, Intel Xeon).", "r²SCAN+rVV10 elastic constants in VASP, 6 runs (96 to 104 atoms): 1,143 to 2,423 s each on 16 vCPUs (AMD EPYC).", "HSE06 levels in VASP, 4 runs (96 to 104 atoms): 245 to 522 s each on 16 vCPUs (AMD EPYC).", "r²SCAN optical spectrum in VASP, 4 runs (96 to 104 atoms): 859 to 3,883 s each on 16 vCPUs (AMD EPYC, Intel Xeon)."]}